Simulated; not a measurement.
{"formula": "CdZn3Se4", "space_group": "P-43m", "property": "piezoelectric response", "method": {"name": "r²SCAN, from the Berry phases and stresses of strained cells, the Born charges and the vibrations at Γ, at 0 K", "program": "dft", "known_error": "In our tests of r²SCAN on three crystals like wurtzite, d₃₃ was 2 to 20% from the measured one, and a soft crystal's coefficients, or those whose electrons' and atoms' parts largely cancel, can be much further off."}, "notes": ["The coefficients are the independent ones of one domain, in Voigt's notation, with x along a and y in the plane of a and b. e is for a held strain, and d for a free crystal.", "The remaining notes are on the crystal's structure and ground state.", "The gap in r²SCAN is typically 20 to 30% too narrow, by our tests."], "caution": "Some of these results are doubtful; see the notes after them.", "structure": {"cell": {"a": 5.783}, "sites": [["Cd", "1a", 0, 0, 0], ["Zn", "3c", 0, 0.5, 0.5], ["Se", "4e", 0.2615, 0.2615, 0.2615]], "relaxed_in": "r²SCAN", "starting_structure": "a calculated one from the Materials Project"}, "values": {"largest_longitudinal_e_C_per_m2": 0.07, "largest_longitudinal_d_pC_per_N": 1.0, "largest_shear_d_pC_per_N": 1.7, "size_of_hydrostatic_d_pC_per_N": 0.0, "largest_longitudinal_g_mV_m_per_N": 11.2, "largest_thickness_coupling_k2_percent": 0.0, "largest_shear_thickness_coupling_k2_percent": 0.1, "largest_clamped_film_e31f_C_per_m2": 0.06, "largest_harvesting_figure_GPa": 0.0, "e_C_per_m2": {"e14": 0.06}, "d_pC_per_N": {"d14": 1.7}, "elastic_constants_GPa": {"C11": 81.8, "C12": 51.2, "C44": 34.1}}, "ground_state": {"method": "r²SCAN", "program": "dft", "energy_above_hull_meV_per_atom": 14, "magnetic_order": "none"}, "notes_on_the_results": {"notes": ["The longitudinal e is largest in size along [111], at +0.07 C/m². Of that, −0.80 comes from the electrons with the atoms held, and +0.87 from the atoms' shifts, to which the vibration at 194 cm⁻¹ (65% Zn and 34% Se, by kinetic energy) gives +0.56.", "A plate's most nearly longitudinal thickness vibration has a coupling k² of under 0.1%, however the plate is cut. A shear thickness vibration's k² is up to 0.1%, with the normal along [110].", "In a film that its substrate holds in the plane, the transverse coefficient e₃₁,f, which is the charge on its faces for a stretch in the plane, is up to 0.06 C/m² in size, with the film's normal along [001]. The harvesting figure e₃₁,f²/ε is under 0.1 GPa.", "In size, the largest longitudinal d is 1.0 pC/N, along [111]. The largest voltage coefficient g of a plate with electrodes on its faces, which is d over the free crystal's permittivity, both along its normal, is 11.2 mV m/N, along [111]. The largest shear coefficient of any cut is 1.7 pC/N in size, with the field along [001], and the shear in the plane normal to the field. The crystal isn't polar, so an equal pressure on all sides gives no polarisation.", "No total e here reaches 0.1 C/m², and two programs' values can differ by 0.02 C/m², so e and the figures that follow from it are rough.", "The remaining notes are on the crystal's structure and ground state.", "Learned potentials relaxed some other structures of this formula and put them higher, and DFT didn't calculate them, so one may still be lower."]}, "run_times": {"this_property": ["r²SCAN DFPT Γ-point phonons, permittivity and Born charges with their ground state (8 atoms, 5×5×5 k-mesh, 6×6×6 k-mesh for the field's response in a reduced basis): 17 min on 4 vCPUs (Intel Xeon Platinum 8259CL).", "r²SCAN single point with Berry-phase polarisation, 3 runs (8 atoms, 6×6×6 k-mesh): 20 to 41 s each on 4 vCPUs (AMD EPYC), summing to 1.7 min.", "Together these used 75 vCPU-minutes."]}}